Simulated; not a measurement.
{"formula": "Cs2CdI4", "space_group": "P2_1/m", "property": "dielectric response", "method": {"name": "r²SCAN perturbation theory for the field, and r²SCAN+rVV10 finite displacements for the vibrations, at 0 K", "program": "dft", "known_error": "In our tests against measurements, in r²SCAN, electronic permittivities of main-group and closed-shell compounds were typically 4% too high (65 crystals), and static ones under 20 were 4% off (85, mostly measured at room temperature)."}, "notes": ["The indices and the reflectance, at normal incidence, hold well below the gap and above the vibrations, and the polarisability is by Clausius and Mossotti's relation. A single permittivity is a mean over directions, and the single index and the reflectance follow from the mean electronic permittivity. The principal indices are listed lowest first, and the birefringence is their spread.", "Tensors have x along a and y in the plane of a and b, and a Born tensor is that of the atom at its site's listed position, with a row for each direction of the field. An element's sites are numbered in the structure's order.", "The listed frequencies are harmonic, at Γ and transverse, with each degenerate set given once. Stability away from Γ wasn't calculated.", "The values leave out spin–orbit coupling.", "The remaining notes are on the crystal's structure and ground state.", "The gap of a halide in r²SCAN+rVV10 is typically 25 to 35% too narrow, by our tests.", "With spin–orbit coupling a gap in r²SCAN+rVV10 is usually too narrow, so it needn't be nearer the real one than the gap without."], "caution": "Some of these results are doubtful; see the notes after them.", "structure": {"cell": {"a": 7.784, "b": 8.287, "c": 11.015, "beta": 110.95}, "sites": [["Cs", "2e", 0.1575, 0.25, 0.4655], ["Cs", "2e", 0.712, 0.25, 0.9084], ["Cd", "2e", 0.5895, 0.25, 0.2793], ["I", "2e", 0.2155, 0.25, 0.1386], ["I", "2e", 0.6891, 0.25, 0.5517], ["I", "4f", 0.2401, 0.0142, 0.786]], "relaxed_in": "r²SCAN+rVV10", "starting_structure": "a measured one from the Crystallography Open Database"}, "values": {"static_permittivity": 8.19, "electronic_permittivity": 3.27, "ionic_permittivity": 4.92, "refractive_index": 1.81, "principal_refractive_indices": [1.794, 1.813, 1.816], "birefringence": 0.023, "reflectance_below_the_gap": 0.083, "electronic_polarisability_Å3_per_formula_unit": 34.1, "static_permittivity_tensor": [[5.63, 0, -0.05], [0, 13.6, 0], [-0.05, 0, 5.36]], "electronic_permittivity_tensor": [[3.24, 0, 0.03], [0, 3.3, 0], [0.03, 0, 3.27]], "born_charges_e": [{"site": "Cs1", "mean": 1.23, "tensor": [[1.29, 0, 0.05], [0, 1.18, 0], [0.01, 0, 1.23]]}, {"site": "Cs2", "mean": 1.35, "tensor": [[1.29, 0, 0], [0, 1.29, 0], [0.04, 0, 1.49]]}, {"site": "Cd", "mean": 1.87, "tensor": [[1.89, 0, 0.11], [0, 1.87, 0], [0.08, 0, 1.86]]}, {"site": "I1", "mean": -1.12, "tensor": [[-1.42, 0, -0.41], [0, -0.84, 0], [-0.39, 0, -1.09]]}, {"site": "I2", "mean": -1.14, "tensor": [[-0.98, 0, 0.16], [0, -0.84, 0], [0.18, 0, -1.61]]}, {"site": "I3", "mean": -1.1, "tensor": [[-1.04, 0.16, 0.05], [0.3, -1.32, -0.11], [0.04, -0.05, -0.94]]}], "infrared_active_frequencies_cm-1": [15, 27, 34, 35, 43, 43, 45, 50, 53, 56, 62, 64, 69, 77, 122, 146, 147, 160], "permittivity_that_each_adds": [2.74, 0.12, 0.0, 0.13, 0.09, 0.01, 0.07, 0.07, 0.05, 0.36, 0.48, 0.17, 0.06, 0.2, 0.02, 0.12, 0.11, 0.1], "other_optical_frequencies_cm-1": [17, 20, 24, 27, 29, 35, 38, 42, 43, 43, 48, 57, 58, 59, 66, 67, 77, 122, 146, 146, 158], "highest_polar_longitudinal_frequency_cm-1": 168}, "ground_state": {"method": "r²SCAN+rVV10", "program": "dft", "energy_above_hull_meV_per_atom": 0, "magnetic_order": "none"}, "notes_on_the_results": {"notes": ["Of the 4.92 that the ions add to the mean permittivity, 2.74 comes from the vibration at 15 cm⁻¹ (kinetic energy 72% I and 27% Cs) and 0.48 from that at 62 cm⁻¹ (58% Cs and 41% I). The polar vibrations' mean frequency, weighted by what each adds and taken over inverse squares, is 20 cm⁻¹.", "The lowest optical vibration's kinetic energy is 72% I and 27% Cs, and the highest one's 56% Cd and 44% I.", "The lowest frequency is too near zero to tell whether the crystal would distort, since for such a vibration a real one under 20 cm⁻¹ can't be told from an imaginary one.", "The structure's symmetry forbids piezoelectricity."]}, "run_times": {"this_property": ["r²SCAN+rVV10 finite-difference Γ-point phonons with their ground state (14 atoms, 18 k-points): 2.4 min on 16 vCPUs (AMD EPYC).", "r²SCAN DFPT permittivity and Born charges with their ground state (14 atoms, 18 k-points, 48-point k-mesh for the density and further k-points of its own for the field's response): 68 s on 16 vCPUs (AMD EPYC).", "Together these used 56 vCPU-minutes."]}}